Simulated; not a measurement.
{"formula": "HfTiInC", "space_group": "P6_3mc", "property": "plasma frequency and Fermi velocity", "method": {"name": "r²SCAN", "program": "The DFT code and BoltzTraP2 26.3.1", "known_error": "In our tests on 28 metals, its plasma frequencies missed the measured ones by 13% in the median and were mostly too high, most of all in the magnets Fe and FeSn, at 1.7 and 2.6 times the measured."}, "notes": ["BoltzTraP2 interpolated the bands from 320 irreducible k-points. The sums over the Fermi surface are at 300 K, without spin–orbit coupling. The plasma frequency is Drude's, unscreened. All electrons are taken to have one mean free path λ, which isn't calculated. Correlations that make electrons heavier are left out."], "structure": {"cell": {"a": 3.229, "c": 14.468}, "sites": [["Hf", "2b", "1/3", "2/3", 0], ["Ti", "2b", "1/3", "2/3", 0.3392], ["In", "2b", "1/3", "2/3", 0.6743], ["C", "2a", 0, 0, 0.4131]], "relaxed_in": "r²SCAN", "starting_structure": "a calculated one from the Open Quantum Materials Database"}, "values": {"plasma_frequency_eV": 3.78, "rms_fermi_velocity_1e5_m_per_s": 5.9, "resistivity_times_mean_free_path_1e-16_ohm_m2": 20.6, "lowest_plasma_frequency_eV": 1.74, "highest_plasma_frequency_eV": 4.47, "resistivity_times_mean_free_path_along_best_axis_1e-16_ohm_m2": 15.1, "resistivity_times_mean_free_path_along_worst_axis_1e-16_ohm_m2": 79.1}, "ground_state": {"method": "r²SCAN", "program": "dft", "energy_above_hull_meV_per_atom": 21, "magnetic_order": "none"}, "notes_on_the_results": {"notes": ["The plasma frequency is 4.47 eV in the ab plane and 1.74 along c, with a root mean square of 3.78. On their own k-mesh, these sums have 0.26 states per eV and atom at the Fermi level.", "The resistivity times λ is 15.1 × 10⁻¹⁶ Ω m² in the ab plane and 79.1 along c, with a harmonic mean of 20.6."]}, "run_times": {"this_property": ["r²SCAN single point with band energies, 2 runs (8 atoms, 432 k-points): 18 s (bands at 72 k-points) and 23 s (bands at 132 k-points) on 4 vCPUs (AMD EPYC).", "r²SCAN single point with band energies, 3 runs (8 atoms, 432 k-points, bands at 320 k-points): 14 to 17 s each on 16 vCPUs (AMD EPYC), summing to 45 s.", "BoltzTraP2, band interpolation and Boltzmann transport, 3 runs (8 atoms, 5 bands): from 7 s (132 irreducible k-points) to 9 s (320 irreducible k-points) on 4 vCPUs (AMD EPYC), summing to 25 s.", "Together these used 16 vCPU-minutes."]}}